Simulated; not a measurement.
{"formula": "K5OBr2Cl", "space_group": "Immm", "property": "relaxed structure and formation energy", "method": {"name": "r²SCAN+rVV10", "program": "dft"}, "notes": ["A learned potential took the relaxation's first steps, and DFT finished it. No distortion of lower symmetry was looked for, except any that an order of spins or orbitals brings, so the crystal may be unstable against one.", "The hull is built from a list of measured and predicted phases of these elements, in the same method. Most of those were relaxed by a learned potential and then loosely by DFT, which in a few left the potential's cell as it was.", "A label such as K1 counts that element's sites, in the structure's order.", "The formation energy is relative to bcc K, O₂ molecules, solid Br₂ and Cl₂ molecules.", "Our list of phases has no other structure of this formula, so none was compared.", "The gap in r²SCAN+rVV10 is typically 20 to 30% too narrow, by our tests."], "values": {"formation_energy_eV_per_atom": -1.754, "energy_above_hull_meV_per_atom": 44, "cohesive_energy_eV_per_atom": 3.06, "band_gap_eV": 1.57, "gap_is_direct": true, "least_direct_gap_eV": 1.57, "density_g_per_cm3": 2.42, "volume_Å3_per_atom": 30.95, "magnetic_order": "none", "dimensions_of_bonding": 3, "is_polar": false, "nearest_neighbours_Å": {"K–O": 2.49, "K–Br": 3.24, "K–Cl": 3.59}, "neighbours": {"K1": "2 O at 2.49 Å (180° apart), 2 Br at 3.24 Å, 8 K at 3.56 Å and 2 Cl at 3.60 Å [KO₂Br₂Cl₂ octahedron, uneven bonds]", "K2": "1 O at 2.55 Å, 3 Br (1 at 3.26 and 2 at 3.36 Å), 5 K at 3.54 to 3.67 Å and 2 Cl at 3.59 Å [KOBr₃Cl₂ octahedron, uneven bonds, angles 86 to 98°]", "O": "6 K (2 at 2.49 and 4 at 2.55 Å)", "Br": "7 K (1 at 3.24, 2 at 3.26 and 4 at 3.36 Å)", "Cl": "10 K (8 at 3.59 and 2 at 3.60 Å)"}, "lowest_mixture_of_other_formulas": [{"formula": "K6OBr4", "space_group": "R-3c", "share_of_atoms": 0.611, "formation_energy_eV_per_atom": -1.779, "structure_is_by_analogy": true}, {"formula": "KCl", "space_group": "Fm-3m", "share_of_atoms": 0.222, "formation_energy_eV_per_atom": -2.288, "structure_is_from": "the Materials Project"}, {"formula": "K2O", "space_group": "Fm-3m", "share_of_atoms": 0.167, "formation_energy_eV_per_atom": -1.214, "structure_is_from": "the Materials Project"}], "energy_above_that_mixture_meV_per_atom": 44}, "structure": {"cell": {"a": 4.981, "b": 7.193, "c": 15.548}, "sites": [["K", "2a", 0, 0, 0], ["K", "8l", 0, 0.254, 0.3819], ["O", "2b", 0, 0.5, 0.5], ["Br", "4i", 0, 0, 0.2086], ["Cl", "2d", 0.5, 0, 0.5]], "relaxed_in": "r²SCAN+rVV10", "before_relaxation": {"source": "a calculated one from the Alexandria database", "space_group": "Immm", "cell": {"a": 5.111, "b": 7.53, "c": 15.773}, "sites": [["K", "2a", 0, 0, 0], ["K", "8l", 0, 0.2603, 0.381], ["O", "2b", 0, 0.5, 0.5], ["Br", "4i", 0, 0, 0.2107], ["Cl", "2d", 0.5, 0, 0.5]]}}, "notes_on_the_results": {"notes": ["No moments survive from a start with parallel spins.", "The band gap is direct, at Γ."], "on_the_method": {"known_error": "On compounds with a large volume per atom in our tests, it missed measured formation enthalpies by 0.06 eV per atom and volumes by 1.7% on average. Its competing phases and elements may have used any of our builds. Put on one zero, their energies agreed within 0.13 meV per atom in nine of ten, but about one magnetic run in fifty ended in another state."}}, "run_times": {"relaxation_and_ground_state": ["The learned potential PET-MAD, first guess at the structure, which DFT may not use (9 atoms): 12 s on 4 vCPUs (Intel Xeon).", "r²SCAN+rVV10 single point (9 atoms, 48 k-points, spin-polarised): 26 s on 4 vCPUs (Intel Xeon).", "r²SCAN+rVV10 relaxation (9 atoms, 48 k-points, 6 steps): 20 s on 4 vCPUs (Intel Xeon).", "r²SCAN+rVV10 relaxation (9 atoms, 144 k-points, 2 steps): 12 s on 16 vCPUs (Intel Xeon).", "r²SCAN+rVV10 single point with band energies, 2 runs (9 atoms, 48 k-points): 7 s (bands at 4 k-points) and 17 s (bands at 42 k-points) on 4 vCPUs (Intel Xeon).", "Together these used 8.7 vCPU-minutes."]}}